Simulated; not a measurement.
{"formula": "Ca2Pt7Si12", "space_group": "P-3", "property": "optical response and colour of a metal", "method": {"name": "r²SCAN", "program": "dft", "known_error": "In our tests on 21 metals, its reflectance near 633 nm missed the measured one by 4 percentage points in the median, but by 19 to 28 in copper, TiN and AuAl₂, and in an earlier test by 38 in VN."}, "notes": ["The spectrum is that of independent particles, without local fields or spin–orbit coupling. The free electrons' damping isn't calculated, but taken as 0.1 eV. The transitions between bands are smeared by 0.1 eV, and their lifetimes, which would smooth peaks and dips, are left out.", "A reflectance is a flat surface's at normal incidence, and the colour is that of its mirror reflection in daylight. They and ε are means over polarisations. The film is free-standing and has that mean ε, and the sunlight is AM1.5G. The sphere is far smaller than the wavelength, and a value for a range is a mean over photon energy.", "The lowest plasmon is taken as the first energy at which ε₁ rises through zero with an ε₂ under 2, or under 5 if that zero is sharp. The strongest peak of energy loss can lie far higher. Over 8 eV ε₁ often grazes zero, so the plasmon can be many eV wide, and another zero could have counted. Its energy hasn't been tested against measurement."], "structure": {"cell": {"a": 10.014, "c": 3.929}, "sites": [["Ca", "2d", "1/3", "2/3", 0.2324], ["Pt", "1a", 0, 0, 0], ["Pt", "6g", 0.1039, 0.401, 0.7073], ["Si", "6g", 0.0693, 0.6269, 0.7639], ["Si", "6g", 0.1206, 0.8541, 0.2183]], "relaxed_in": "r²SCAN", "starting_structure": "a calculated one from the Alexandria database"}, "values": {"unscreened_plasma_energy_of_free_electrons_eV": 3.4, "least_unscreened_plasma_energy_over_polarisations_eV": 2.6, "polarisation_of_plasmon_and_onset": "along c", "lowest_plasmon_eV": 19.19, "interband_onset_eV": null, "reflectance_percent": {"450 nm": 48, "550 nm": 51, "633 nm": 49, "650 nm": 49}, "permittivity_at_633_nm": {"ε1": 5.7, "ε2": 20}, "interband_ε2": {"0.5 eV": 53, "0.75 eV": 41, "1 eV": 31, "1.25 eV": 26, "1.5 eV": 21, "2 eV": 20, "3 eV": 15, "5 eV": 9.3}, "colour_CIELAB": {"L*": 76, "a*": -1, "b*": 2, "C*": 2}, "sunlight_absorbed_by_an_opaque_piece_percent": 46, "daylight_through_a_10_nm_film_percent": 22, "width_of_hyperbolic_range_eV": 0.0, "absorption_of_a_small_sphere_in_water_um2_per_um3": {"400 to 700 nm": 13, "700 to 1350 nm": 5.8}, "mean_interband_ε2_from_800_to_2500_nm": 33}, "ground_state": {"method": "r²SCAN", "program": "dft", "energy_above_hull_meV_per_atom": 118, "magnetic_order": "none"}, "notes_on_the_results": {"notes": ["The free electrons' plasma energy is 3.40 eV (2.6 across c and 4.6 along c). The plasmon is given for light polarised along c, where the crystal conducts best. That polarisation's ε₁ first rises through zero at 1.40 eV, but with an ε₂ of 18 that is too damped to count as a plasmon. The lowest zero that is sharp, or has little loss, is the plasmon at 19.19 eV.", "Up to 8 eV, the mean ε₂ of the transitions between bands has a local peak of 8.6 at 7.4 eV. For light polarised along c, the ε₂ of the transitions between bands is already over 1 at 0.3 eV, the lowest energy that is looked at, so no onset is given. A clear window, in which it stays under 1 just above the plasmon, is looked for only where the plasmon lies under 5 eV.", "At 633 nm, depending on the polarisation, it reflects 52% across c and 43% along c, a contrast of 9 points.", "The absorption of a small sphere of it in water has no strong, clear peak between 0.5 and 5 eV, but rises to 53 μm² per μm³ by 5 eV. The sphere's plasmon needs ε₁ near −3.5 and a small ε₂.", "From 2.28 eV to 4.10 eV, ε₁ is negative for one polarisation and positive for another, and that is the widest of several such stretches. But to count as hyperbolic it has to be larger in size than ε₂ in both, and no such range is 0.05 eV wide. Within that stretch it comes nearest at 3.64 eV, where ε is −2.1 + 12i across c and 3.1 + 16i along c."]}, "run_times": {"this_property": ["r²SCAN single point with independent-particle optics (21 atoms, 192 k-points, 246 bands, k·p interpolation between the k-points): 2.6 min on 16 vCPUs (Intel Xeon)."]}}